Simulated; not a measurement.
{"formula": "Ce2RhIr", "space_group": "P2_1/m", "property": "optical response and colour of a metal", "method": {"name": "r²SCAN", "program": "dft", "known_error": "In our tests on 21 metals, its reflectance near 633 nm missed the measured one by 4 percentage points in the median, but by 19 to 28 in copper, TiN and AuAl₂, and in an earlier test by 38 in VN."}, "notes": ["The spectrum is that of independent particles, without local fields or spin–orbit coupling. The free electrons' damping isn't calculated, but taken as 0.1 eV. The transitions between bands are smeared by 0.1 eV, and their lifetimes, which would smooth peaks and dips, are left out.", "A reflectance is a flat surface's at normal incidence, and the colour is that of its mirror reflection in daylight. They and ε are means over polarisations. The film is free-standing and has that mean ε, and the sunlight is AM1.5G. The sphere is far smaller than the wavelength, and a value for a range is a mean over photon energy. The dip is the lowest clear local minimum from 390 to 750 nm, and its place is only rough.", "Correlation, which makes the electrons of a narrow f band heavier, is left out, so the real plasma energies are probably lower. r²SCAN misplaces the f levels of Ce, so the transitions from or to them are unreliable.", "The lowest plasmon is taken as the first energy at which ε₁ rises through zero with an ε₂ under 2, or under 5 if that zero is sharp. The strongest peak of energy loss can lie far higher. Over 8 eV ε₁ often grazes zero, so the plasmon can be many eV wide, and another zero could have counted. Its energy hasn't been tested against measurement.", "The remaining notes are on the crystal's structure and ground state.", "r²SCAN leaves the 4f electron of trivalent Ce at the Fermi level, which can make an insulator a metal. A partly filled 4f shell has several states in r²SCAN, and a calculation can end in one that is up to 0.1 eV per atom above the lowest."], "values": {"unscreened_plasma_energy_of_free_electrons_eV": 3.55, "least_unscreened_plasma_energy_over_polarisations_eV": 3.26, "polarisation_of_plasmon_and_onset": "in the direction in which the crystal conducts best", "lowest_plasmon_eV": 12.56, "interband_onset_eV": null, "reflectance_percent": {"450 nm": 57, "550 nm": 57, "633 nm": 56, "650 nm": 55}, "permittivity_at_633_nm": {"ε1": 10, "ε2": 28}, "dip_in_reflectance": {"wavelength_nm": 720, "reflectance_percent": 53}, "interband_ε2": {"0.5 eV": 45, "0.75 eV": 34, "1 eV": 34, "1.25 eV": 36, "1.5 eV": 31, "2 eV": 28, "3 eV": 24, "5 eV": 8.9}, "colour_CIELAB": {"L*": 80, "a*": -1, "b*": -1, "C*": 1}, "sunlight_absorbed_by_an_opaque_piece_percent": 42, "daylight_through_a_10_nm_film_percent": 14, "width_of_hyperbolic_range_eV": 0.0, "absorption_of_a_small_sphere_in_water_um2_per_um3": {"400 to 700 nm": 9.4, "700 to 1350 nm": 4.1}, "mean_interband_ε2_from_800_to_2500_nm": 35}, "structure": {"cell": {"a": 6.014, "b": 3.99, "c": 7.637, "beta": 108.68}, "sites": [["Ce", "2e", 0.2252, 0.25, 0.4319], ["Ce", "2e", 0.2288, 0.25, 0.9323], ["Rh", "2e", 0.6959, 0.25, 0.7987], ["Ir", "2e", 0.6913, 0.25, 0.2975]], "relaxed_in": "r²SCAN", "starting_structure": "a calculated one from the Alexandria database"}, "ground_state": {"method": "r²SCAN", "program": "dft", "energy_above_hull_meV_per_atom": 0, "magnetic_order": "none"}, "notes_on_the_results": {"notes": ["The free electrons' plasma energy is 3.55 eV (3.7 along b, 3.6 at 5° from c and 3.3 nearly perpendicular to the bc plane). The plasmon is given for light polarised in the direction in which the crystal conducts best. That polarisation's ε₁ first rises through zero at 0.68 eV, but with an ε₂ of 43 that is too damped to count as a plasmon. The lowest zero that is sharp, or has little loss, is the plasmon at 12.56 eV.", "For light polarised in the direction in which the crystal conducts best, the ε₂ of the transitions between bands is already over 1 at 0.3 eV, the lowest energy that is looked at, so no onset is given. A clear window, in which it stays under 1 just above the plasmon, is looked for only where the plasmon lies under 5 eV.", "At 633 nm, depending on the polarisation, the reflectance runs from 54 to 56%, a contrast of 2 points.", "The absorption of a small sphere of it in water has no strong, clear peak between 0.5 and 5 eV, but rises to 57 μm² per μm³ by 5 eV. The sphere's plasmon needs ε₁ near −3.5 and a small ε₂.", "From 2.60 eV to 3.08 eV, ε₁ is negative for one polarisation and positive for another, and that is the widest of several such stretches. But to count as hyperbolic it has to be larger in size than ε₂ in both, and no such range is 0.05 eV wide. Within that stretch it comes nearest at 2.72 eV, where ε is −2.6 + 32i along b and 1.1 + 18i nearly perpendicular to the bc plane."]}, "run_times": {"this_property": ["r²SCAN single point with independent-particle optics (8 atoms, 336 k-points, 168-point k-mesh for the optics, 178 bands, k·p interpolation between the k-points): 3.8 min on 4 vCPUs (Intel Xeon)."]}}